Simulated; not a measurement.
{"formula": "BaYAgSe2S", "space_group": "Cmcm", "property": "surface energy and band edges", "of": {"face": "(0 1 1)", "termination": "Ag, with Se at 0.76 Å beneath it as cut"}, "method": {"name": "r²SCAN+rVV10 on a slab, with HSE06 for the band edges that are marked so", "program": "dft", "known_error": "In our tests on ten faces, ionisation energies were on average 0.4 eV off in HSE06 and 0.8 in r²SCAN, and up to 1.1 and 1.7 too low (MgO), and seven faces' affinities 0.3 and 0.4 eV off on average, and up to 0.9 and 1.2; the surface energy is untested."}, "notes": ["The band edges are the crystal's own, and leave out the face's states in the gap.", "The cut isn't flat, but goes round some atoms.", "The cut breaks 8.2 Ba–Se (3.41 to 3.43 Å), 2.7 Ag–Se (2.60 Å) and 2.7 Y–S (2.80 Å) bonds per nm², besides 5.4 Ag–Y (3.38 Å) contacts, for the two new faces together.", "The slab is bare and stoichiometric. A learned potential (PET-OMat) chose its cut and starting positions, from which r²SCAN+rVV10 relaxed it, with its middle held. A reconstruction may have been missed.", "The remaining notes are on the crystal's structure and ground state.", "r²SCAN+rVV10 puts Cu's and Ag's filled d levels too high, so such a compound's gap is typically 0.6 to 1.1 eV too narrow, and can close."], "values": {"surface_energy_J_per_m2": 0.63, "ionisation_energy_eV": 5.4, "electron_affinity_eV": 3.74, "ionisation_energy_hse06_eV": 5.7, "electron_affinity_hse06_eV": 3.54, "gap_at_face_eV": 1.36, "filled_surface_states_above_valence_top_eV": 0.29, "tensile_surface_stress_averaged_over_directions_N_per_m": 0.7, "outer_atoms_move_out_from_slab_middle_A": {"Ag": -0.18}}, "structure": {"cell": {"a": 4.218, "b": 13.945, "c": 10.44}, "sites": [["Ag", "4c", 0, 0.4714, 0.25], ["Ba", "4c", 0, 0.7413, 0.25], ["Y", "4a", 0, 0, 0], ["Se", "8f", 0, 0.361, 0.0488], ["S", "4c", 0, 0.0733, 0.25]], "relaxed_in": "r²SCAN+rVV10", "starting_structure": "a calculated one from the Open Quantum Materials Database", "slab": {"atoms": 60, "thickness_A": 20.9, "surface_cell": {"a": 4.22, "b": 17.42, "gamma": 90.0}}}, "ground_state": {"method": "r²SCAN+rVV10", "program": "dft", "energy_above_hull_meV_per_atom": 0, "magnetic_order": "none"}, "run_times": {"this_property": ["The learned potential PET-OMat, first guess at the structure, which DFT may not use (12 atoms): 8 s on 4 vCPUs (Intel Xeon).", "The learned potential PET-OMat, screening and relaxations of candidate slabs, 3 runs (at most 128 atoms): from 42 s (1 face) to 7.0 min (14 faces) on 16 vCPUs, summing to 9.0 min.", "r²SCAN+rVV10 relaxation in a fixed cell, 6 runs (cell with vacuum): from 22 s (24 atoms, 8 k-points, 4 steps) to 65 s (72 atoms, 4 k-points, 5 steps) on 16 vCPUs (AMD EPYC), summing to 4.0 min.", "r²SCAN+rVV10 single point, 6 runs (cell with vacuum): from 21 s (48 atoms, 4 k-points) to 57 s (72 atoms, 6 k-points) on 16 vCPUs (AMD EPYC), summing to 3.6 min.", "r²SCAN+rVV10 single point, 6 runs: from 12 s (12 atoms, 48 k-points) to 47 s (24 atoms, 10 k-points, cell with vacuum) on 4 vCPUs (AMD EPYC), summing to 2.7 min.", "r²SCAN+rVV10 single point with band energies, 3 runs (cell with vacuum): from 1.9 min (48 atoms, 10 k-points, bands at 21 k-points) to 2.1 min (72 atoms, 6 k-points, bands at 12 k-points) on 16 vCPUs (AMD EPYC), summing to 6.0 min.", "r²SCAN+rVV10 single point with band energies, 2 runs (12 atoms, bands at 1 k-point): 12 s (24 k-points) and 13 s (48 k-points) on 4 vCPUs (AMD EPYC).", "HSE06 single point with band energies (12 atoms, 48 k-points, bands at 1 k-point): 41 s on 16 vCPUs (AMD EPYC).", "HSE06 single point, 3 runs (cell with vacuum): from 46 s (24 atoms, 3 k-points) to 3.4 min (48 atoms, 4 k-points) on 16 vCPUs (AMD EPYC), summing to 5.0 min.", "Together these used 7.8 vCPU-hours.", "These runs were for 3 cuts of its faces together."]}}